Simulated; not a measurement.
{"formula": "Sc5CoIn2", "space_group": "Pbam", "property": "orbital make-up of the electronic states", "method": {"name": "r²SCAN, with Löwdin's projections of the states", "program": "our DFT code", "known_error": "In our tests on 61 crystals, our DFT code and VASP agreed within 0.05 eV on a centre and 1 point on a share nine times in ten, but another choice of orbitals often changes a share by 10 to 60% of itself, and typically moves a centre by 0.1 eV, or by 0.3 for an early metal's d and 0.7 for a metal's p."}, "notes": ["Our DFT code projects the states on free atoms' orbitals, made orthogonal by Löwdin's method, and our own script averages over energy, so counts and shares are approximate.", "A shell's centre is the mean energy of the middle 80% of its filled states, over all its element's atoms, and its marks are the means around their 10% and 90% points. Its count includes its share of the bonds, so a formally empty shell has one too.", "Energies are from the Fermi level, and states are counted down to −12 eV, or −17 for Sc 3d, In 5s and In 5p. A shell may have gaps between its marks, so its centre is a mean and needn't be a level. Weight in a distant band can pull a mark far out, and the centre too.", "Densities of states are of both spins, and are converged to about 5%, except beside narrow peaks and in dips. Those at the Fermi level are averaged over about 0.1 eV, so beside a steep edge they take in its tail.", "The rest of the states lies in shells that aren't named, such as most elements' outer s, or in no orbital, as between the atoms. Most metals' empty p shells aren't projected on, so their neighbours' counts and shares take in part of that weight.", "The d shell of Sc is wide enough to take in part of the neighbours' states, so its weight in the filled states and at the Fermi level can be too high.", "These states are calculated without spin–orbit coupling, which would split In 5p.", "The remaining notes are on the crystal's structure and ground state.", "r²SCAN puts the magnetic metals Cr, Fe and Co too low in energy beside many of their compounds, so one that has been made can seem unstable, most of all where that element is among its competing phases.", "r²SCAN can give a metal moments that are too large, or that the real one lacks, and can choose the wrong order."], "caution": "The crystal's structure or ground state is in some doubt; see the notes after the results.", "values": {"filled_shells": {"Sc 3d": {"electrons_per_atom": 1.8, "centre_eV": -1.33, "lower_mark_eV": -3.8, "upper_mark_eV": -0.2}, "Co 3d": {"electrons_per_atom": 7.8, "centre_eV": -2.14, "lower_mark_eV": -3.2, "upper_mark_eV": -1.1}, "In 5s": {"electrons_per_atom": 1.3, "centre_eV": -5.88, "lower_mark_eV": -7.1, "upper_mark_eV": -3.1}, "In 5p": {"electrons_per_atom": 2.8, "centre_eV": -1.98, "lower_mark_eV": -4.2, "upper_mark_eV": -0.5}}, "states_at_the_fermi_level_per_eV_per_atom": 0.62, "mean_states_per_eV_per_atom_in_ranges_from_the_fermi_level": {"−1.5 to 0 eV": 0.98, "−0.3 to 0 eV": 0.8, "0 to 0.3 eV": 0.62, "0 to 1.5 eV": 1.05}, "shares_at_the_fermi_level_percent": {"Sc 3d": 70, "In 5p": 14, "Co 3d": 4, "the rest": 12}, "states_at_the_fermi_level_per_eV_per_atom_of_its_element": {"Sc 3d": 0.69, "Co 3d": 0.2, "In 5s": 0.009, "In 5p": 0.34}}, "structure": {"cell": {"a": 6.208, "b": 11.87, "c": 4.664}, "sites": [["Sc", "2a", 0, 0, 0], ["Sc", "4g", 0.1015, 0.2798, 0], ["Sc", "4h", 0.1704, 0.5946, 0.5], ["Co", "2c", 0, 0.5, 0], ["In", "4h", 0.143, 0.8517, 0.5]], "relaxed_in": "r²SCAN", "starting_structure": "a calculated one from the Alexandria database"}, "ground_state": {"method": "r²SCAN", "program": "our DFT code", "energy_above_hull_meV_per_atom": 69, "magnetic_order": "antiferromagnetic", "kind_of_order_is_decided_in_this_method": false}, "notes_on_the_results": {"notes": ["Within 1.5 eV of the Fermi level the density of states, per eV and atom and averaged over about 0.1 eV, is highest (1.60) at −1.30 eV. It stays above half of that from −1.68 to −0.88 eV, which reaches beyond those 1.5 eV. Within 1.5 eV of the Fermi level it is lowest (0.59) at +0.10 eV.", "The remaining notes are on the crystal's structure and ground state.", "The magnetic order is undecided, since the lowest states are too close to rank with confidence."]}, "run_times": {"this_property": ["Our DFT code, r²SCAN single point with density of states (16 atoms, 144 k-points, 924-point k-mesh for the density of states, spin-polarised): 4.0 min on 16 vCPUs (Intel Xeon)."]}}